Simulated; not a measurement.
{"formula": "CsLuF4", "space_group": "Cmcm", "property": "relaxed structure and formation energy", "method": {"name": "r²SCAN", "program": "dft", "known_error": "On oxides and halides in our tests, it missed measured formation enthalpies by 0.07 eV per atom and volumes by 1% on average. Its competing phases and elements may have used any of our builds. Put on one zero, their energies agreed within 0.13 meV per atom in nine of ten, but about one magnetic run in fifty ended in another state."}, "notes": ["A learned potential took the relaxation's first steps, and DFT finished it. No distortion of lower symmetry was looked for, except any that an order of spins or orbitals brings, so the crystal may be unstable against one.", "The hull is built from a list of measured and predicted phases of these elements, in the same method. Most of those were relaxed by a learned potential and then loosely by DFT, which in a few left the potential's cell as it was.", "A label such as F1 counts that element's sites, in the structure's order.", "The formation energy is relative to bcc Cs, hcp Lu (ferromagnetic in r²SCAN, unlike the real metal; the moments lower that metal by about 25 meV per Lu atom) and F₂ molecules.", "r²SCAN puts Lu's filled 4f levels above fluorine's 2p band, so a fluoride's gap can be too narrow in r²SCAN. In our tests two Lu fluorides' gaps lay 1.2 to 1.3 eV under those with Y in place of Lu, against 0.2 to 0.3 in HSE06.", "The gap of a halide in r²SCAN is typically 25 to 35% too narrow, by our tests."], "values": {"formation_energy_eV_per_atom": -3.913, "energy_above_hull_meV_per_atom": 35, "cohesive_energy_eV_per_atom": 5.33, "band_gap_eV": 6.29, "gap_is_direct": true, "least_direct_gap_eV": 6.29, "density_g_per_cm3": 4.99, "volume_Å3_per_atom": 21.27, "magnetic_order": "none", "dimensions_of_bonding": 3, "is_polar": false, "nearest_neighbours_Å": {"Lu–F": 2.1, "Cs–F": 3.0}, "neighbours": {"Cs": "7 F (4 at 3.00, 2 at 3.04 and 1 at 3.30 Å) [2 more F at 3.88 Å]", "Lu": "6 F (2 at 2.10 and 4 at 2.16 Å) [LuF₆ octahedron]", "F1": "2 Lu at 2.16 Å (180° apart)", "F2": "2 Lu at 2.16 Å (155° apart) and 1 Cs at 3.30 Å", "F3": "1 Lu at 2.10 Å and 3 Cs (2 at 3.00 and 1 at 3.04 Å)"}, "lowest_mixture_of_other_formulas": [{"formula": "CsLu2F7", "space_group": "Cmmm", "share_of_atoms": 0.556, "formation_energy_eV_per_atom": -4.143, "structure_is_by_analogy": true}, {"formula": "Cs2LuF5", "space_group": "C2/m", "share_of_atoms": 0.444, "formation_energy_eV_per_atom": -3.705, "structure_is_by_analogy": true}], "energy_above_that_mixture_meV_per_atom": 35}, "structure": {"cell": {"a": 4.315, "b": 14.035, "c": 8.429}, "sites": [["Cs", "4c", 0, 0.268, 0.25], ["Lu", "4a", 0, 0, 0], ["F", "4b", 0, 0.5, 0], ["F", "4c", 0, 0.0329, 0.25], ["F", "8f", 0, 0.1466, 0.5482]], "relaxed_in": "r²SCAN", "before_relaxation": {"source": "a calculated one, made by putting other elements into a structure from the Materials Project or the Crystallography Open Database and relaxing it with the learned potential PET-OMat", "space_group": "Cmcm", "cell": {"a": 4.301, "b": 14.297, "c": 8.467}, "sites": [["Cs", "4c", 0, 0.2692, 0.25], ["Lu", "4a", 0, 0, 0], ["F", "4b", 0, 0.5, 0], ["F", "4c", 0, 0.0281, 0.25], ["F", "8f", 0, 0.1441, 0.5432]]}}, "notes_on_the_results": {"notes": ["Through its 6 F, Lu shares corners with 4 Lu (Lu–F–Lu 155 to 180°). That count leaves out Cs.", "Another structure of this formula, one built by analogy with a form of LiLuF₄, in space group C2/c, lies 54 meV per atom above the crystal.", "No moments survive from a start with parallel spins.", "The band gap is direct, at Γ. The valence bands are as high at the zone-boundary point k = (0, 1, 0), to within 0.01 eV. Here k is in the reciprocal axes of the conventional cell."]}, "run_times": {"relaxation_and_ground_state": ["r²SCAN single point, 2 runs (12 atoms): 17 s (144 k-points) and 19 s (48 k-points, spin-polarised) on 4 vCPUs (Intel Xeon).", "r²SCAN relaxation (12 atoms, 48 k-points, 5 steps): 16 s on 4 vCPUs (Intel Xeon).", "r²SCAN single point with band energies, 2 runs (12 atoms, 48 k-points): 12 s (bands at 20 k-points) and 22 s (bands at 62 k-points) on 4 vCPUs (Intel Xeon).", "Together these used 5.7 vCPU-minutes."]}}